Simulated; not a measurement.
{"formula": "C8H6O4", "space_group": "P2_1/c", "property": "relaxed structure and formation energy", "method": {"name": "r²SCAN+rVV10", "program": "dft", "known_error": "On molecular and organic crystals with hydrogen in our tests, none with a Hubbard U, it put 14 formation energies 0.1 eV per atom below their measured enthalpies, and made volumes 5% too small, on average. Its competing phases and elements may have used any of our builds. Put on one zero, their energies agreed within 0.13 meV per atom in nine of ten, but about one magnetic run in fifty ended in another state."}, "notes": ["A learned potential took the relaxation's first steps, and DFT finished it. No distortion of lower symmetry was looked for, except any that an order of spins or orbitals brings, so the crystal may be unstable against one.", "The hull is built from a list of measured and predicted phases of these elements, in the same method. Most of those were relaxed by a learned potential and then loosely by DFT, which in a few left the potential's cell as it was.", "The formation energy leaves out zero-point energy, which matters with so much hydrogen.", "The cohesive energy is relative to free atoms, and not to free molecules.", "An organic compound can lie far above the hull and still keep, since its bonds change only over high barriers.", "The groups are judged by their atoms' distances, and leave out bonds to metals.", "A label such as C1 counts that element's sites, in the structure's order.", "The formation energy is relative to graphite, H₂ molecules and O₂ molecules.", "Our list of phases has no other structure of this formula, so none was compared.", "In a crystal of molecules, the gap in r²SCAN+rVV10 was typically 35 to 45% narrower than by G₀W₀ in our tests."], "structure": {"cell": {"a": 6.504, "b": 5.145, "c": 11.285, "beta": 120.21}, "sites": [["C", "4e", 0.0255, 0.0255, 0.3795], ["C", "4e", 0.1193, 0.6855, 0.0948], ["C", "4e", 0.1437, 0.6615, 0.98], ["C", "4e", 0.3909, 0.5308, 0.6128], ["H", "4e", 0.0449, 0.0441, 0.2901], ["H", "4e", 0.3979, 0.1796, 0.1068], ["H", "4e", 0.4318, 0.1165, 0.8245], ["O", "4e", 0.2445, 0.6012, 0.6695], ["O", "4e", 0.2819, 0.6395, 0.4778]], "relaxed_in": "r²SCAN+rVV10", "before_relaxation": {"source": "a measured one from the Crystallography Open Database", "space_group": "P2_1/c", "cell": {"a": 6.585, "b": 5.236, "c": 11.417, "beta": 119.45}, "sites": [["C", "4e", 0.0229, 0.0216, 0.3798], ["C", "4e", 0.1194, 0.6792, 0.0939], ["C", "4e", 0.141, 0.6583, 0.9796], ["C", "4e", 0.3888, 0.5439, 0.611], ["H", "4e", 0.0379, 0.0356, 0.3015], ["H", "4e", 0.3983, 0.1444, 0.1076], ["H", "4e", 0.4512, 0.1125, 0.8345], ["O", "4e", 0.2479, 0.6152, 0.6697], ["O", "4e", 0.2817, 0.6481, 0.4779]]}}, "values": {"formation_energy_eV_per_atom": -0.302, "energy_above_hull_meV_per_atom": 347, "cohesive_energy_eV_per_atom": 5.14, "band_gap_eV": 2.79, "gap_is_direct": false, "least_direct_gap_eV": 2.94, "density_g_per_cm3": 1.69, "volume_Å3_per_atom": 9.07, "magnetic_order": "none", "covalent_groups_of_non_metals_per_formula_unit": {"C8H6O4": 1}, "dimensions_of_bonding": 0, "is_polar": false, "nearest_neighbours_Å": {"C–H": 1.08, "C–O": 1.37}, "neighbours": {"C1": "1 H at 1.08 Å and 2 C at 1.39 Å (C–C–C 113°)", "C2 and C3": "1 O at 1.37 Å and 2 C at 1.39 Å", "C4": "2 H at 1.09 and 1.10 Å (112° apart) and 2 O at 1.43 Å (O–C–O 107°)", "H1, H2 and H3": "1 C at 1.08 to 1.10 Å", "O1 and O2": "2 C at 1.37 to 1.43 Å (104° apart)"}, "lowest_mixture_of_other_formulas": [{"formula": "H2O", "space_group": "R-3", "share_of_atoms": 0.5, "formation_energy_eV_per_atom": -1.067, "structure_is_from": "the Materials Project"}, {"formula": "C", "share_of_atoms": 0.417}, {"formula": "CO2", "space_group": "Pa-3", "share_of_atoms": 0.083, "formation_energy_eV_per_atom": -1.384, "structure_is_from": "the Materials Project"}], "energy_above_that_mixture_meV_per_atom": 347}, "measured": ["Measured at 173 K: a = 6.585 Å, b = 5.236 Å, c = 11.417 Å and β = 119.45° (Sun et al., The journal of physical chemistry. B, 2007; COD 1505069). The relaxed volume is 4.8% smaller. In the measured cell, the relaxed fractional coordinates put every atom but H within 0.08 Å of its measured place, and every H within 0.19 Å. A measured place of H is often rough, above all where it was found with X-rays, which hardly see H and put it too near the atom that it is bonded to.", "Measured: volume 9.52 Å³/atom (173 K, diffraction)."], "notes_on_the_results": {"notes": ["The strongest bonds, judged by their lengths, form separate C₈H₆O₄ groups, and the shortest contact between those is H–O at 2.42 Å. Between atoms other than H it is C–O at 2.92 Å.", "No moments survive from a start with parallel spins.", "The band gap is indirect, from the zone-boundary point k = (0.5, 0, 0) to a point near k = (0, 0.31, 0). The least direct gap lies at Γ. Here k is in the reciprocal axes of the conventional cell."]}, "run_times": {"relaxation_and_ground_state": ["The learned potential PET-MAD, first guess at the structure, which DFT may not use (36 atoms): 23 s on 4 vCPUs (AMD EPYC).", "r²SCAN+rVV10 single point (36 atoms, 32 k-points, spin-polarised): 7 s on 16 vCPUs (AMD EPYC).", "r²SCAN+rVV10 relaxation, 2 runs (36 atoms): 13 s (120 k-points, 2 steps) and 30 s (32 k-points, 13 steps) on 16 vCPUs (AMD EPYC).", "r²SCAN+rVV10 single point with band energies, 3 runs (36 atoms, 32 k-points): from 5 s (bands at 8 k-points) to 10 s (bands at 79 k-points) on 16 vCPUs (AMD EPYC), summing to 21 s.", "Together these used 20 vCPU-minutes."]}}